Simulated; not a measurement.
{"material": "Al0.67Sc0.33N with La on 8.33% of the cation sites, stress-free", "series": ["Wurtzites with 4 La on cation sites, in a cell of 48 formula units, stress-free: the host changes", "Al0.67Sc0.33N with 4 X on cation sites, in a cell of 48 formula units, stress-free: the element X changes", "Al0.67Sc0.33N with n La on cation sites, in a cell of 48 formula units, stress-free: the number n changes"], "method": "Plane-wave PAW DFT in our DFT code, with static nuclei, in a neutral periodic cell of 48 formula units, Al28Sc16La4N48. Structures were searched with the learned potential PET-MAD, which also proposed the steps, and relaxed on r²SCAN+rVV10's forces at the k-point (¼, ¼, ¼). Values in r²SCAN, PBEsol and LDA are each relaxed again in that functional, on its own lattice, and HSE06's are single points on the r²SCAN+rVV10 structures. Energies, gaps and charges are taken on four k-points that include Γ, after a search for lower electronic states, which also tries spin in the main method, and in the others if the gap is narrow. A gap is between the last filled and the first empty level there, a defect's included. The smooth cutoff is centred at 570 eV, or 510 eV in HSE06. The cell's size and c/a are free, and it keeps its hexagonal shape. The cations are in one fixed quasi-random arrangement. Coordinations are Hoppe's effective ones, with their weighted bond lengths. The dopants' and vacancies' sites aren't searched again in the reversed state, so it can differ in energy. Uniform reversal is a climbing elastic band on which the columns of atoms along c are held in step. The atoms are otherwise free. A barrier is its top over the starting state. That top wasn't tested for a second unstable direction, so a lower way may lie beside it. The polarisation is half the charge that a reversal moves along c, by Berry phases. Those phases, and the images' and the reversed state's energies, are at (¼, ¼, ¼). The steepest slope is the field along c at which the band's own path would run downhill throughout. Nothing is relaxed in a field, so it only estimates the intrinsic coercive field. Real films switch by nuclei and moving walls, at lower fields. The free path holds no atoms, and its barrier depends on the cell's size. It was searched with PET-MAD, on which its way between the saddles rests. The other methods have only the saddle that is highest in the main one.", "known_errors": ["The checks against measurements give mean differences, for r²SCAN+rVV10 unless another method is named. Our marks were set beforehand. A value's is in brackets, and changes between compositions or stresses have to be within 50% of their size, with 80% going the right way.", "The polarisation, against the remanent one of AlScN, AlBN, AlYN, AlGdN, GaScN and ZnMgO films: 7% off on 15 values (mark 10%); the changes are 37% off; 6 of 6 go the right way. This met our marks.", "The steepest slope of a uniform reversal's energy against its polarisation, in stress-free cells, against alloy films' coercive fields: 4.0 times as large on 9 values (mark 50%). This missed our marks. In clamped AlScN it's 6 times. Films switch by nuclei and moving walls.", "That slope's relative changes, against those of coercive fields: the changes are 39% off; 12 of 14 go the right way. This met our marks.", "Barriers have no measured values. Other dopants weren't checked, nor the effects of vacancies.", "VASP's r²SCAN+rVV10 differs by 1% on 6 barriers (of 228 meV per formula unit on average).", "In undoped crystals, on 24 barriers (of 409 meV per formula unit on average), the differences from the RPA are 3% for r²SCAN+rVV10, 4% for r²SCAN, 8% for PBEsol, 4% for LDA and 2% for HSE06.", "The free path is searched twice, the second time harder, and the lower sound one is kept. ", "Our DFT code warns that the Berry phases' mesh is coarse, but 2×2×4 k-points changed 7 polarisations by 0.2% at most.", "Another quasi-random arrangement of the dopants changed 12 uniform barriers by 4% on average, and 19 meV per formula unit at most."], "starting_state": {"r²SCAN+rVV10": {"a_A": 3.329, "c_A": 5.098, "c_over_a": 1.531, "mean_u": 0.3964, "least_and_most_buckling_of_a_column_A": [0.2, 0.69], "volume_per_cation_site_A3": 24.47, "by_element": {"Al": {"coordination": 4.0, "bond_A": 1.918, "bader_charge_e": 2.48}, "Sc": {"coordination": 4.0, "bond_A": 2.095, "bader_charge_e": 1.88}, "La": {"coordination": 4.0, "bond_A": 2.339, "bader_charge_e": 1.79}, "N": {"coordination": 3.6, "bond_A": 1.971, "bader_charge_e": -2.22}}}, "gap_eV": {"r²SCAN+rVV10": 2.98, "HSE06": 3.81}}, "uniform_reversal": {"by the layered hexagonal structure": {"motion": "Each buckled layer flattens, and buckles the other way.", "barrier_meV_per_formula_unit": {"r²SCAN+rVV10": 151.6, "r²SCAN": 159.4, "PBEsol": 113.9, "LDA": 111.3, "HSE06": 147.9}, "polarisation_uC_per_cm2": {"r²SCAN+rVV10": 104.3, "r²SCAN": 104.7, "PBEsol": 102.5, "LDA": 103.3}, "steepest_slope_as_a_field_there_and_back_MV_per_cm": {"r²SCAN+rVV10": [19.5, 20.8], "r²SCAN": [20.6, 21.7], "PBEsol": [14.9, 15.7], "LDA": [14.8, 15.7]}, "reversed_state's_energy_meV_per_formula_unit": {"r²SCAN+rVV10": 11.4, "r²SCAN": 10.6, "PBEsol": 10.7, "LDA": 12.2}, "r²SCAN+rVV10": {"anions'_mean_travel_against_the_cations_A": 1.064, "effective_charge_of_an_anion_over_that_travel_e": -2.99, "images": {"charge_switched_uC_per_cm2": [0.0, 5.7, 14.0, 26.7, 46.6, 76.7, 118.7, 145.6, 167.9, 183.6, 194.6, 202.6, 208.6], "energy_meV_per_formula_unit": [0.0, 7.1, 29.5, 66.9, 110.8, 142.1, 151.2, 142.7, 113.9, 75.4, 40.8, 18.6, 11.4], "largest_force_left_eV_per_A": 0.07}}, "top": {"r²SCAN+rVV10": {"a_A": 3.516, "c_A": 4.422, "c_over_a": 1.257, "mean_u": 0.5135, "least_and_most_buckling_of_a_column_A": [-0.08, -0.03], "volume_per_cation_site_A3": 23.67, "by_element": {"Al": {"coordination": 4.2, "bond_A": 1.975, "bader_charge_e": 2.5}, "Sc": {"coordination": 4.6, "bond_A": 2.126, "bader_charge_e": 1.88}, "La": {"coordination": 4.8, "bond_A": 2.352, "bader_charge_e": 1.76}, "N": {"coordination": 4.1, "bond_A": 2.032, "bader_charge_e": -2.23}}}, "gap_eV": {"r²SCAN+rVV10": 1.59, "HSE06": 2.31}}}}, "lowest_free_path_found": {"search": "PET-MAD relaxed 10 paths, towards 1 reversed state. The one that was kept, by its r²SCAN+rVV10 top, began as the route by the layered hexagonal structure, taken by single columns. It has 19 high summits in PET-MAD, of which r²SCAN+rVV10 refined 1.", "barrier_meV_per_formula_unit": {"r²SCAN+rVV10": 58.4, "r²SCAN": 55.1, "PBEsol": 55.5, "LDA": 58.0, "HSE06": 54.2}, "r²SCAN+rVV10": {"barrier_eV_per_cell": 2.8, "barrier_over_the_lowest_uniform_one": 0.39, "columns_at_the_top": {"under a fifth of the way": 12, "on their way": 2, "over four fifths of the way": 10}}, "top": {"r²SCAN+rVV10": {"a_A": 3.342, "c_A": 5.136, "c_over_a": 1.536, "mean_u": 0.4834, "least_and_most_buckling_of_a_column_A": [-0.69, 0.73], "volume_per_cation_site_A3": 24.84, "by_element": {"Al": {"coordination": 3.9, "bond_A": 1.914, "bader_charge_e": 2.48}, "Sc": {"coordination": 4.1, "bond_A": 2.097, "bader_charge_e": 1.87}, "La": {"coordination": 4.0, "bond_A": 2.354, "bader_charge_e": 1.81}, "N": {"coordination": 3.6, "bond_A": 1.969, "bader_charge_e": -2.23}}}, "gap_eV": {"r²SCAN+rVV10": 2.76, "HSE06": 3.54}}}, "changes": {"from": "AlN with Sc on 33.3% of the cation sites, stress-free", "the barrier to uniform reversal by the layered hexagonal structure, in meV per formula unit": {"r²SCAN+rVV10": 69.8, "r²SCAN": 68.2, "PBEsol": 61.2, "LDA": 65.3, "HSE06": 67.6, "methods_agree_on_the_sign": "yes"}, "the barrier on the lowest free path found, in meV per formula unit": {"r²SCAN+rVV10": -1.6, "r²SCAN": -3.0, "HSE06": -2.7, "methods_agree_on_the_sign": "too close to tell"}, "the polarisation that reverses by the layered hexagonal structure, in μC/cm²": {"r²SCAN+rVV10": -6.2, "r²SCAN": -6.6, "PBEsol": -5.9, "LDA": -5.3, "methods_agree_on_the_sign": "yes"}}, "r²SCAN+rVV10_structure_at_the_top_by_the_layered_hexagonal_structure": {"cell_A": [[10.549, 0.0, 0.0], [0.0, 12.181, 0.0], [0.0, 0.0, 8.843]], "fractional_positions": {"Al": "0.0001 0.0011 0.9724; 0.1654 0.2306 0.9885; 0.0032 0.1495 0.2264; 0.9982 0.9972 0.4687; 0.1655 0.2335 0.4548; 0.9986 0.1440 0.7165; 0.1650 0.9250 0.2228; 0.9982 0.4869 0.4628; 0.9865 0.6726 0.7150; 0.1605 0.9218 0.7178; 0.3385 0.1644 0.2212; 0.5009 0.4131 0.2291; 0.5075 0.2479 0.4654; 0.3379 0.4992 0.9781; 0.4974 0.7629 0.9652; 0.5005 0.9267 0.2224; 0.4989 0.7672 0.4745; 0.5028 0.9232 0.7176; 0.8466 0.2267 0.9829; 0.6694 0.1615 0.2323; 0.6653 0.0021 0.4671; 0.8450 0.2238 0.4605; 0.6720 0.1554 0.7105; 0.8304 0.9328 0.2302; 0.6341 0.5263 0.4677; 0.8226 0.7671 0.4806; 0.6596 0.6901 0.7056; 0.8307 0.9290 0.7073", "Sc": "0.1742 0.4002 0.2224; 0.0040 0.4918 0.9801; 0.1643 0.7572 0.9616; 0.1653 0.7586 0.4800; 0.3286 0.9980 0.9730; 0.5079 0.2489 0.9788; 0.3339 0.0013 0.4685; 0.3370 0.1627 0.7209; 0.4978 0.4168 0.7117; 0.3419 0.6761 0.2189; 0.3331 0.5013 0.4635; 0.3428 0.6727 0.7225; 0.6679 0.0038 0.9739; 0.8326 0.3929 0.2375; 0.8274 0.7716 0.9559; 0.6574 0.6890 0.2321", "La": "0.1547 0.3989 0.7230; 0.9894 0.6754 0.2263; 0.8114 0.3971 0.7116; 0.6773 0.5112 0.9693", "N": "0.0003 0.9932 0.2334; 0.1679 0.2249 0.2262; 0.0075 0.1536 0.4686; 0.1626 0.4013 0.4611; 0.9972 0.9907 0.7224; 0.1542 0.2102 0.7341; 0.0060 0.1551 0.9896; 0.1811 0.4042 0.9906; 0.0004 0.4851 0.2343; 0.1817 0.7718 0.2273; 0.9815 0.6712 0.4968; 0.1564 0.9268 0.4792; 0.9830 0.5178 0.7196; 0.1597 0.7607 0.7234; 0.9892 0.6709 0.9547; 0.1529 0.9255 0.9765; 0.3340 0.0039 0.2279; 0.5054 0.2478 0.2366; 0.3384 0.1771 0.4710; 0.5033 0.4101 0.4695; 0.3336 0.9899 0.7253; 0.5224 0.2439 0.7224; 0.3317 0.1696 0.9860; 0.4896 0.4178 0.9885; 0.3446 0.4973 0.2257; 0.4953 0.7751 0.2323; 0.3465 0.6763 0.4782; 0.5098 0.9224 0.4765; 0.3382 0.5042 0.7326; 0.5075 0.7696 0.7219; 0.3458 0.6664 0.9747; 0.4974 0.9154 0.9791; 0.6623 0.0042 0.2346; 0.8385 0.2177 0.2361; 0.6685 0.1630 0.4708; 0.8667 0.3807 0.4671; 0.6636 0.9998 0.7194; 0.8387 0.2061 0.7247; 0.6807 0.1707 0.9870; 0.8601 0.3814 0.9914; 0.6595 0.5027 0.2558; 0.8128 0.7827 0.2382; 0.6578 0.6876 0.4762; 0.8305 0.9301 0.4770; 0.6426 0.5341 0.6921; 0.8223 0.7680 0.7106; 0.6546 0.6959 0.9722; 0.8429 0.9359 0.9796"}}, "run_times": ["one route's r²SCAN+rVV10 relaxations and elastic bands in our DFT code, with starts and steps from PET-MAD (96 atoms): 858 s on 8 vCPUs (AMD EPYC).", "a search for paths with PET-MAD, and its r²SCAN+rVV10 saddles in our DFT code, 2 runs (96 atoms): 3,187 to 5,118 s each on 16 vCPUs (AMD EPYC, Intel Xeon).", "r²SCAN+rVV10 single points in our DFT code, with a search for lower electronic states and Bader charges (96 atoms): 417 s on 16 vCPUs (AMD EPYC).", "the phases, bands and saddle relaxed again in r²SCAN, in our DFT code, with steps from PET-MAD (96 atoms): 418 s on 8 vCPUs (AMD EPYC).", "r²SCAN single points in our DFT code, with a search for lower electronic states (96 atoms): 142 s on 16 vCPUs (AMD EPYC).", "the phases, bands and saddle relaxed again in PBEsol, in our DFT code, with steps from PET-MAD (96 atoms): 568 s on 8 vCPUs (AMD EPYC).", "PBEsol single points in our DFT code, with a search for lower electronic states (96 atoms): 63 s on 16 vCPUs (Intel Xeon).", "the phases, bands and saddle relaxed again in LDA, in our DFT code, with steps from PET-MAD (96 atoms): 505 s on 8 vCPUs (AMD EPYC).", "LDA single points in our DFT code, with a search for lower electronic states (96 atoms): 51 s on 16 vCPUs (AMD EPYC).", "HSE06 single points in our DFT code, with a search for lower electronic states (96 atoms): 37 s on one H200.", "r²SCAN+rVV10 single points in our DFT code, with a search for lower electronic states and Berry phases (96 atoms): 392 s on 16 vCPUs (AMD EPYC).", "r²SCAN single points in our DFT code, with a search for lower electronic states and Berry phases (96 atoms): 282 s on 16 vCPUs (AMD EPYC).", "PBEsol single points in our DFT code, with a search for lower electronic states and Berry phases (96 atoms): 56 s on 16 vCPUs (AMD EPYC).", "LDA single points in our DFT code, with a search for lower electronic states and Berry phases (96 atoms): 65 s on 16 vCPUs (AMD EPYC)."]}